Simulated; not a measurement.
{"formula": "InGa3P4", "space_group": "P-43m", "property": "orbital make-up of the electronic states", "method": {"name": "r²SCAN, with Löwdin's projections of the states", "program": "our DFT code", "known_error": "In our tests on 61 crystals, our DFT code and VASP agreed within 0.05 eV on a centre and 1 point on a share nine times in ten, but another choice of orbitals often changes a share by 10 to 60% of itself, and typically moves a centre by 0.1 eV, or by 0.3 for an early metal's d and 0.7 for a metal's p."}, "notes": ["Our DFT code projects the states on free atoms' orbitals, made orthogonal by Löwdin's method, and our own script averages over energy, so counts and shares are approximate.", "A shell's centre is the mean energy of the middle 80% of its filled states, over all its element's atoms, and its marks are the means around their 10% and 90% points. Its count includes its share of the bonds, so a formally empty shell has one too.", "Energies are from the valence-band top, and states are counted down to −17 eV. A shell may have gaps between its marks, so its centre is a mean and needn't be a level. Weight in a distant band can pull a mark far out, and the centre too.", "The shares of the highest filled and the lowest empty state are means over any states that are degenerate with them. Those within 0.3 eV can differ, since a flatter band nearby can outweigh that state.", "The rest of the states lies in shells that aren't named, such as most elements' outer s, or in no orbital, as between the atoms.", "These states are calculated without spin–orbit coupling, which would split In 5p.", "The remaining notes are on the crystal's structure and ground state.", "The gap in r²SCAN is typically 20 to 30% too narrow, by our tests."], "values": {"filled_shells": {"In 5s": {"electrons_per_atom": 1.0, "centre_eV": -6.08, "lower_mark_eV": -11.1, "upper_mark_eV": -2.9}, "In 5p": {"electrons_per_atom": 1.7, "centre_eV": null, "lower_mark_eV": null, "upper_mark_eV": -1.0}, "Ga 4s": {"electrons_per_atom": 1.0, "centre_eV": -7.16, "lower_mark_eV": -11.6, "upper_mark_eV": -3.7}, "Ga 4p": {"electrons_per_atom": 1.8, "centre_eV": null, "lower_mark_eV": null, "upper_mark_eV": -1.5}, "P 3p": {"electrons_per_atom": 3.8, "centre_eV": -2.93, "lower_mark_eV": -6.3, "upper_mark_eV": -0.9}}, "shares_within_0.3_eV_of_the_valence_band_top_percent": {"P 3p": 84, "Ga 4p": 7, "In 5p": 6, "the rest": 3}, "shares_within_0.3_eV_of_the_conduction_band_bottom_percent": {"Ga 4s": 36, "P 3p": 20, "Ga 4p": 10, "In 5p": 2, "In 5s": 2, "the rest": 30}, "shares_of_the_highest_filled_state_percent": {"P 3p": 87, "In 5p": 5, "Ga 4p": 4, "the rest": 3}, "shares_of_the_lowest_empty_state_percent": {"Ga 4s": 50, "P 3p": 15, "the rest": 35}}, "structure": {"cell": {"a": 5.566}, "sites": [["In", "1a", 0, 0, 0], ["Ga", "3c", 0, 0.5, 0.5], ["P", "4e", 0.2602, 0.2602, 0.2602]], "relaxed_in": "r²SCAN", "starting_structure": "an ordered model of a disordered alloy, made by putting other elements into a structure from the Materials Project or the Crystallography Open Database and relaxing it with the learned potential PET-OMat"}, "ground_state": {"method": "r²SCAN", "program": "our DFT code", "energy_above_hull_meV_per_atom": 25, "magnetic_order": "none"}, "notes_on_the_results": {"notes": ["Part of In 5p lies far down, among the s bands, which pull its lower mark down to −11.0 eV, and can pull its centre too, which comes out at −4.29 eV, so neither is given as a value.", "Part of Ga 4p lies far down, among the s bands, which pull its lower mark down to −10.8 eV, and can pull its centre too, which comes out at −4.67 eV, so neither is given as a value."]}, "run_times": {"this_property": ["Our DFT code, r²SCAN single point with density of states (8 atoms, 5×5×5 k-mesh, 10×10×10 k-mesh for the density of states): 19 s on 4 vCPUs (AMD EPYC)."]}}